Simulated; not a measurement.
{"formula": "Ni2MnSn", "space_group": "Fm-3m", "property": "relaxed structure and ground state", "method": {"name": "PBE+D3", "program": "dft", "in_general": "The crystal is relaxed with density functional theory in a plane-wave PAW code, using PBE+D3, with spin. That is PBE, a GGA functional, with the D3(BJ) correction for dispersion forces. DFT starts from a learned potential's guess (PET-MAD or PET-OMat) where that lies near the starting structure, and from the starting structure too where the guess goes far. A few collinear magnetic orders are tried wherever a moment survives, and the relaxation keeps the starting symmetry unless such an order lowers it. All this is at 0 K, for perfectly ordered crystals, without zero-point energy, spin–orbit coupling or a Hubbard U."}, "structure": {"cell": {"a": 5.991}, "sites": [["Ni", "8c", 0.25, 0.25, 0.25], ["Mn", "4a", 0, 0, 0], ["Sn", "4b", 0.5, 0.5, 0.5]], "relaxed_in": "PBE+D3", "starting_structure": "a measured one from the Crystallography Open Database", "before_relaxation": {"space_group": "Fm-3m", "cell": {"a": 6.06}, "sites": [["Ni", "8c", 0.25, 0.25, 0.25], ["Mn", "4a", 0, 0, 0], ["Sn", "4b", 0.5, 0.5, 0.5]]}}, "values": {"volume_Å3_per_atom": 13.44, "density_g_per_cm3": 8.99, "formation_energy_eV_per_atom": -0.188, "band_gap_eV": 0.0, "magnetic_order": "ferromagnetic", "net_spin_moment_μB_per_formula_unit": 4.03, "largest_atomic_spin_moment_μB": 3.47}, "measured": ["Measured at an unlisted temperature: a = 6.060 Å (Physica Status Solidi, Sectio A: Applied Research 76, K117, 1983; COD 1537755). The relaxed volume is 3.4% smaller."], "notes_on_the_results": {"notes": ["Relaxed Ni₂MnSn: space group Fm-3m, 4 atoms in the primitive cell, 13.44 Å³ per atom, 8.99 g/cm³", "Neighbours: Ni has 4 Sn at 2.59 Å, 4 Mn at 2.59 Å and 6 Ni at 3.00 Å. Mn has 8 Ni at 2.59 Å and 6 Sn at 3.00 Å. Sn has 8 Ni at 2.59 Å and 6 Mn at 3.00 Å.", "Formation energy: −0.188 eV per atom, from ferromagnetic fcc Ni (space group Fm-3m), antiferromagnetic γ-Mn (space group I4/mmm, not its usual form) and white Sn (space group I4_1/amd; PBE+D3 puts this form 49 meV per atom lower than grey Sn).", "Magnetism: ferromagnetic, with a net moment of 4.03 μB per formula unit (μ₀M = 0.873 T). The moments within atomic spheres, whose radii are about 0.4 of each atom's shortest bond and so grow with it, are Ni 0.25, Mn 3.47 μB.", "This is the lowest state found from five collinear starts. On the structure relaxed from parallel spins, rougher runs with fewer k-points give the states these energies in meV per Mn, by the share of Mn–Mn pairs that are opposed: parallel, 0; 1/4 at 4.24 Å and half at 5.99 Å, +50; 2/3 at 4.24 Å and 1/3 at 5.99 Å, +67; half at 4.24 Å and all at 5.99 Å, +70. With each relaxed and with the full k-points, the best other state of short period lies 65 meV per Mn higher. An order that turns over less often, as with two layers up and two down, or unevenly, as with one spin in four, lies closer to parallel spins, at +50 meV per Mn in the rougher runs, but isn't counted as the best other state. The list leaves out further states, from +89 up.", "Band gap (PBE+D3): none, so it is a metal. The density of states at the Fermi level, averaged over about 0.1 eV, is 0.64 per eV per atom. Its spin polarisation is 28%, in favour of the minority spin."]}, "run_times": {"this_calculation": ["PBE+D3 single point, 9 runs (spin-polarised): from 3 s (4 atoms, 6×6×6 k-mesh) to 13 s (16 atoms, 216 k-points, light settings) on 4 vCPUs (AMD EPYC), summing to 55 s.", "PBE+D3 relaxation, 2 runs (4 atoms, spin-polarised, 4 steps): 4 s (9×9×9 k-mesh) and 10 s (16×16×16 k-mesh) on 4 vCPUs (AMD EPYC).", "PBE+D3 relaxation (8 atoms, 392 k-points, spin-polarised, 5 steps): 5 s on 16 vCPUs (AMD EPYC).", "PBE+D3 single point with band energies (4 atoms, 16×16×16 k-mesh, bands at 145 k-points, spin-polarised): 6 s on 4 vCPUs (AMD EPYC).", "s-dftd3, D3 dispersion energies at several volumes (4 atoms): 1 s on 4 vCPUs (AMD EPYC).", "Together these used 6.4 vCPU-minutes."]}}